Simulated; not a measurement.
{"formula": "BaSeS2", "space_group": "P-42_1m", "property": "band gap under pressure", "method": {"name": "r²SCAN+rVV10, from cells of slightly less and more volume with the shape and atoms relaxed, at 0 K", "program": "dft", "known_error": "In our tests of r²SCAN on nine mostly stiff crystals without moments, the gap's dE/d ln V was on average 1.0 eV from the measured one and its dE/dP 7 meV per GPa, though a soft crystal's error per GPa can be many times that."}, "notes": ["The remaining notes are on the crystal's structure and ground state.", "The gap in r²SCAN+rVV10 is typically 20 to 30% too narrow, by our tests."], "caution": "Some of these results are doubtful; see the notes after them.", "values": {"gap_slope_with_pressure_meV_per_GPa": -3.0, "gap_slope_with_log_volume_eV": 0.12, "least_direct_gap_slope_with_log_volume_eV": 0.12, "hydrostatic_bulk_modulus_GPa": 41.2}, "structure": {"cell": {"a": 7.051, "c": 4.088}, "sites": [["Ba", "2a", 0, 0, 0], ["Se", "2c", 0, 0.5, 0.1783], ["S", "4e", 0.1855, 0.6855, 0.4838]], "relaxed_in": "r²SCAN+rVV10", "starting_structure": "a calculated one from the Open Quantum Materials Database"}, "ground_state": {"method": "r²SCAN+rVV10", "program": "dft", "energy_above_hull_meV_per_atom": 0, "band_gap_eV": 1.57, "magnetic_order": "none"}, "notes_on_the_results": {"notes": ["With 2% less and more volume (steps of 0.02 in ln V), and the shape and atoms relaxed, the pressure changes by +0.86 and −0.79 GPa, which is a bulk modulus of 41.2 GPa. Each 1% of volume changes a by 0.29% and c by 0.43%.", "The r²SCAN+rVV10 gap changes by −3 meV when squeezed and by +2 meV when stretched, so dE/d ln V is 0.12 eV and dE/dP is −3.0 meV per GPa.", "The gap stays direct, so the least direct gap has nearly the same slope.", "A slope of under 1 eV in the volume is within the method's error, so even its sign is unsure."]}, "run_times": {"this_property": ["r²SCAN+rVV10 relaxation in a fixed cell, 5 runs (8 atoms, 180 k-points): from 7 s (1 step) to 14 s (4 steps) on 16 vCPUs (AMD EPYC), summing to 55 s.", "r²SCAN+rVV10 single point with band energies, 3 runs (8 atoms, 48 k-points, bands at 27 k-points): 12 to 14 s each on 4 vCPUs (AMD EPYC), summing to 40 s.", "Together these used 17 vCPU-minutes."]}}